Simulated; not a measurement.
{"formula": "Li6CrBr8", "space_group": "I4/mmm", "property": "relaxed structure and formation energy", "method": {"name": "r²SCAN+U (U = 1 eV on Cr)", "program": "dft", "known_error": "On oxides and halides with a U in our tests, it missed measured formation enthalpies by 0.03 eV per atom and volumes by 1% on average. Its competing phases and elements may have used any of our builds. Put on one zero, their energies agreed within 0.13 meV per atom in nine of ten, but about one magnetic run in fifty ended in another state."}, "notes": ["A learned potential took the relaxation's first steps, and DFT finished it. No distortion of lower symmetry was looked for, except any that an order of spins or orbitals brings, so the crystal may be unstable against one.", "The hull is built from a list of measured and predicted phases of these elements, in the same method. Most of those were relaxed by a learned potential and then loosely by DFT, which in a few left the potential's cell as it was.", "The energies of the metals with a U, and of O₂, F₂ and Cl₂, each have a shift that is fitted to measured formation enthalpies.", "A label such as Li1 counts that element's sites, in the structure's order.", "The formation energy is relative to bcc Li, Cr's fitted energy and solid Br₂.", "Our list of phases has no other structure of this formula, so none was compared.", "In our tests on five chlorides and bromides, the gap in r²SCAN with a U was up to 1.5 eV too narrow.", "r²SCAN+U can choose the wrong magnetic order, or give one to a crystal that really has none.", "With a U, an order of the d orbitals can distort a crystal far more than it really does."], "caution": "Some of these results are doubtful; see the notes after them.", "structure": {"cell": {"a": 7.68, "c": 11.227}, "sites": [["Li", "4c", 0, 0.5, 0], ["Li", "8f", 0.25, 0.25, 0.25], ["Cr", "2a", 0, 0, 0], ["Br", "4d", 0, 0.5, 0.25], ["Br", "4e", 0, 0, 0.257], ["Br", "8h", 0.2379, 0.2379, 0]], "relaxed_in": "r²SCAN+U (U = 1 eV on Cr)", "before_relaxation": {"source": "a calculated one from the Alexandria database", "space_group": "Fm-3m", "cell": {"a": 11.02}, "sites": [["Li", "24d", 0, 0.25, 0.25], ["Cr", "4a", 0, 0, 0], ["Br", "8c", 0.25, 0.25, 0.25], ["Br", "24e", 0.2421, 0, 0]]}}, "values": {"formation_energy_eV_per_atom": -1.578, "energy_above_hull_meV_per_atom": 12, "band_gap_eV": 1.04, "gap_is_direct": false, "least_direct_gap_eV": 1.18, "density_g_per_cm3": 3.68, "volume_Å3_per_atom": 22.07, "magnetic_order": "ferromagnetic", "kind_of_order_is_decided_in_this_method": true, "net_moment_μB_per_formula_unit": 4.0, "dimensions_of_bonding": 3, "is_polar": false, "nearest_neighbours_Å": {"Cr–Br": 2.58, "Li–Br": 2.72}, "neighbours": {"Li1": "6 Br (4 at 2.72 and 2 at 2.81 Å) [LiBr₆ octahedron, angles 84 to 96°]", "Li2": "6 Br (4 at 2.72 and 2 at 2.81 Å) [LiBr₆ octahedron]", "Cr": "6 Br (4 at 2.58 and 2 at 2.89 Å) [CrBr₆ octahedron, uneven bonds]", "Br1": "6 Li (4 at 2.72 and 2 at 2.81 Å)", "Br2": "4 Li at 2.72 Å and 1 Cr at 2.89 Å", "Br3": "1 Cr at 2.58 Å and 4 Li (2 at 2.72 and 2 at 2.81 Å)"}, "shortest_distances_of_other_pairs_Å": {"Li–Li": 3.84, "Li–Cr": 3.84}, "lowest_mixture_of_other_formulas": [{"formula": "LiBr", "space_group": "P6_3mc", "share_of_atoms": 0.8, "formation_energy_eV_per_atom": -1.743, "structure_is_from": "the Materials Project"}, {"formula": "CrBr2", "space_group": "C2/m", "share_of_atoms": 0.2, "formation_energy_eV_per_atom": -0.978, "structure_is_from": "the Materials Project"}], "energy_above_that_mixture_meV_per_atom": 12}, "notes_on_the_results": {"notes": ["The crystal's relaxation began in space group Fm-3m with 15 atoms in the primitive cell, and didn't keep that symmetry.", "Through its 6 Br, each Li shares edges with 8 Li and 2 Cr, and corners with 6 Li (Li–Br–Li 174 to 180°). Through its 6 Br, Cr shares edges with 12 Li.", "The LiBr in the mixture lies 7 meV per atom below its usual form, which is in space group Fm-3m (COD 9008664).", "Occupations of the d shells' natural orbitals, out of 1 for each spin, with U = 1 eV on Cr: Cr, majority 0.99 × 4, 0.30 and minority 0.17, 0.09, 0.04, 0.03 × 2.", "The electrons with a U may settle in several states, and this is the lowest that a search found in this cell. The orbitals with a U have less symmetry than the starting structure, and the atoms were free to follow.", "The band gap is indirect, from Γ to the zone-boundary point k = (0.5, 0.5, 0.5). Both edges of the gap belong to the majority spin. The least direct gap within one spin lies at the zone-boundary point k = (0.5, 0.5, 0.5). Here k is in the reciprocal axes of the conventional cell."]}, "run_times": {"relaxation_and_ground_state": ["The learned potential PET-OMat, first guess at the structure, which DFT may not use (15 atoms): 9 s on 4 vCPUs (AMD EPYC).", "r²SCAN+U single point (15 atoms, 3×3×3 k-mesh, spin-polarised): 14 s on 4 vCPUs (Intel Xeon).", "r²SCAN+U search for the lowest filling of the orbitals, 3 runs (15 atoms, 2×2×2 k-mesh, spin-polarised, light settings): 12 to 64 s each on 4 vCPUs (Intel Xeon), summing to 1.8 min.", "r²SCAN+U single point, 14 runs (spin-polarised): from 9 s (15 atoms, 3×3×3 k-mesh) to 27 s (30 atoms, 16 k-points, light settings) on 4 vCPUs (Intel Xeon), summing to 3.4 min.", "r²SCAN+U single point, 4 runs (spin-polarised): from 18 s (30 atoms, 32 k-points, light settings) to 2.3 min (60 atoms, 64 k-points) on 16 vCPUs (Intel Xeon), summing to 3.4 min.", "r²SCAN+U relaxation, 4 runs (15 atoms, spin-polarised): from 6 s (5×5×5 k-mesh, 2 steps) to 36 s (75 k-points, 7 steps) on 16 vCPUs (Intel Xeon), summing to 61 s.", "r²SCAN+U single point with band energies, 2 runs (15 atoms, 256 k-points, spin-polarised): 16 s (bands at 33 k-points) and 34 s (bands at 42 k-points) on 16 vCPUs (Intel Xeon).", "Together these used 1.8 vCPU-hours."]}}